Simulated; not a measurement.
{"step": "MoH2* → MoH* + H*", "face": "tetragonal MoSi₂(110)", "about": "Part of a network of reactions for the thermal atomic layer deposition of MoSi2 on itself. The slab was cut from the crystal at rev-vdW-DF2's lattice (a = 3.215, c = 7.867 Å), and is 6.8 Å thick, with its lowest 50% of atoms held and Mo and Si outermost. In rev-vdW-DF2 its surface energy is 8% above that of the lowest face that was tried, (112), at chemical potentials midway between those of the film's equilibria with its two neighbouring solids. In rev-vdW-DF2's tests of this slab with Cl, CO and an adatom, a finer k-mesh than the energies' moved an energy of adsorption by up to 0.005 eV (0.2%), a wider cell (where the site was the same) by 0.007 eV (0.3%), and more held layers by 0.04 eV (2.1%), where the percentages are of those energies' mean size. The film is taken to be this form of the crystal, though it may grow in another, or be amorphous.", "method": "Plane-wave PAW DFT in our DFT code. rev-vdW-DF2 made the structures and vibrations, from starts that learned potentials proposed, and r²SCAN+rVV10, optB88-vdW and RPBE are single points on those structures. optB88-vdW is close kin to rev-vdW-DF2, so their agreement shows little, and RPBE has no dispersion, so it binds large fragments too weakly. A star marks what is adsorbed. Each fragment is alone in its cell on a clean face, where a film that grows is crowded and rough. Energies are electronic, with no zero-point energy unless they say so. The slab is Mo28Si56, with its lowest 42 atoms held, in a cell of 1.25 nm² by 22.5 Å, with a dipole correction. Its k-mesh is 2×2 shifted for structures and 3×3 for energies, which are extrapolated from a Gaussian smearing of 0.2 eV. Each energy had a search for lower electronic states. rev-vdW-DF2's also tested for a magnet, and the other methods have spin only where it found one. Wavenumbers are with the slab held still, so by the reduced mass the stretch of a bond to one of its atoms is too low, by up to about half where that atom is much the lighter. Reactants and products are each at their lowest found, and apart, from runs that aren't among those timed here. Atoms count as bonded within 1.22 times the sum of their covalent radii plus 0.1 Å, and hollows of different stacking aren't told apart.", "search": "The learned potential PET-MAD began 18 scans and 40 guesses with the bonds half made, and refined the lowest, which it also tried at 24 other places. Another learned potential climbed from 32 copies of the lowest tops. DFT tried 4 of the lowest paths, and a lower one may exist. Moves between sites and conformers are taken to be faster than the step. One calculator jumped between all these structures, which is the likely cause of any warning on its trajectory's energy.", "known_errors": ["Against 15 barriers of small molecules on Ru, Rh, Ir and NiAl, derived from measurements (three are those of functionals that match molecular beams, one of them RPBE), the mean absolute error was 0.41 eV (46% of the mean size) in rev-vdW-DF2, 0.50 (55%) in r²SCAN+rVV10, 0.35 (39%) in optB88-vdW and 0.16 (18%) in RPBE. On average rev-vdW-DF2 put the 7 from the gas 0.56 eV (77%) too low, the 5 splittings on the surface 0.29 eV (31%) too low and the 3 recombinations 0.28 eV (22%) too high. In rev-vdW-DF2, 29 differences between them of over 0.2 eV (0.87 on average) were 58% off, and 86% had the right sign. So rev-vdW-DF2 missed our pass mark (0.2 eV and 25%, with differences under 50% off and 85% right in sign). RPBE met it. Trends between faces are barely tested. No measured case had a halogen, a precursor or a large ligand, or was on Mo or a silicide.", "In all 26 whole reactions that were checked against tabulated enthalpies (of metal halides, carbonyls and RuO₄), all four methods put the way from the gaseous precursor to the film too far uphill, by a mean 1.6 to 1.9 eV a molecule (47% to 57% of the mean size). Their spread doesn't show this error, and how it's shared among the steps is unknown.", "A random 162 steps were searched again on PET-MAD alone, about three times as hard and from another seed. In rev-vdW-DF2 its top was over 0.1 eV lower (about 14% of a typical barrier) in 24, and that much higher in 11. Only 10 of the lower ones were converged saddles that lead to the products, and those were at most 0.5 eV lower.", "As a test of the program alone, VASP made r²SCAN+rVV10 single points on the same structures for 1099 steps of smaller fragments without spin. Its barriers differed from our DFT code's by a mean 0.004 eV (0.6% of their mean size), and by at most 0.03."], "outcome": "The top is a saddle that was converged on DFT's forces, with a negative curvature along its mode. DFT relaxations from its two sides gave the structures before and after it. Those could stop at 0.05 eV/Å, so either may be a shelf and no true minimum.", "top_above_the_reactants_eV": {"rev-vdW-DF2": 0.97, "r²SCAN+rVV10": 1.11, "optB88-vdW": 0.95, "RPBE": 0.97, "range": "0.16 eV, 16% of their mean size (0.16 eV without RPBE)"}, "reaction_energy_eV": {"rev-vdW-DF2": 0.77, "r²SCAN+rVV10": 0.89, "optB88-vdW": 0.76, "RPBE": 0.8, "range": "0.13 eV, 16% of their mean size (0.13 eV without RPBE)", "signs": "agree"}, "rates": {"about": "By transition-state theory, at kT/h over the highest in free energy of the top and the two sides, with no tunnelling, diffusion or count of equivalent paths. Where two fragments meet, a constant is per site, and is to be multiplied by both coverages. The adsorbate's atoms vibrate harmonically on a rigid slab, with imaginary modes and those under 50 cm⁻¹ raised to that, which understates the entropy of what is loosely bound.", "°C": [200, 300, 400], "forward": {"rev-vdW-DF2_zero_point_change_to_the_top_eV": -0.07, "rev-vdW-DF2_prefactor_over_the_top_at_300_°C_per_s": "1.2e+13", "log10_rate_constant_per_s": {"rev-vdW-DF2": [3.4, 5.2, 6.4], "r²SCAN+rVV10": [1.9, 3.9, 5.3], "optB88-vdW": [3.6, 5.3, 6.5], "RPBE": [3.4, 5.2, 6.4], "range": [1.7, 1.4, 1.2], "range_without_RPBE": [1.7, 1.4, 1.2]}}, "backward": {"rev-vdW-DF2_zero_point_change_to_the_top_eV": -0.01, "rev-vdW-DF2_prefactor_over_the_top_at_300_°C_per_s": "7.6e+12", "log10_rate_constant_per_s": {"rev-vdW-DF2": [10.8, 11.2, 11.5], "r²SCAN+rVV10": [10.6, 11.0, 11.3], "optB88-vdW": [10.9, 11.3, 11.5], "RPBE": [11.1, 11.4, 11.7], "range": [0.5, 0.4, 0.4], "range_without_RPBE": [0.3, 0.3, 0.2]}}}, "in_rev-vdW-DF2": {"apart": {"MoH2*": "Mo to 2 Mo and 2 Si; H to 1 Mo (×2)", "MoH*": "Mo to 2 Mo and 2 Si; H to 1 Mo", "H*": "H to 1 Mo"}, "along_the_path": {"before": {"eV_against_the_top_on_the_structures_mesh": -0.82, "parting_Mo1–H2_Å": 1.9, "bonded": "Mo to 2 Mo and 2 Si; H to 1 Mo (×2)"}, "top": {"eV_against_the_top_on_the_structures_mesh": 0.0, "parting_Mo1–H2_Å": 2.93, "bonded": "Mo to 2 Mo and 3 Si; H to 1 Mo (×2)"}, "after": {"eV_against_the_top_on_the_structures_mesh": -0.11, "parting_Mo1–H2_Å": 4.31, "bonded": "Mo to 2 Mo and 2 Si; H to 1 Mo (×2)"}}, "at_the_top": {"bonds_to_the_slab_Å": {"Mo1–Si(s)": [2.28, 2.61, 2.85], "Mo1–Mo(s)": [2.48, 3.43], "H2–Mo(s)": [1.8], "H3–Mo(s)": [1.91]}, "own_bonds_Å": {"Mo1–H3": 1.84}, "bader_charge_e": -0.61, "bader_charges_e": {"Mo1": 0.13, "H2": -0.38, "H3": -0.36}, "work_function_eV": {"clean": 4.45, "with_it": 4.39}, "d_band_centre_of_the_bonded_atoms_when_clean_eV": -0.11, "largest_move_of_a_slab_atom_Å": 0.47, "wavenumbers_cm-1": "225i 75 138 240 375 407 1117 1379 1509", "structure_Å": "Mo1 0.00 0.00 1.63; H2 -0.19 2.92 1.75; H3 -1.14 -1.43 1.86; Si(s) 0.57 0.93 -0.37; Si(s) -2.11 1.18 0.12; Si(s) 1.35 -1.82 0.34; Mo(s) -1.29 -1.29 -0.04; Mo(s) 2.96 0.25 -0.07; Mo(s) -0.43 3.16 -0.02"}}, "run_times": ["a search for a fragment's poses with the learned potential PET-MAD (87 atoms): 149 s on 16 vCPUs (AMD EPYC).", "a search for a step's saddles with the learned potential PET-MAD (87 atoms): 639 s on 16 vCPUs (AMD EPYC).", "rev-vdW-DF2 search for a saddle and its ends in our DFT code, with the learned potential PET-MAD choosing the steps, 2 runs (87 atoms): 1,433 to 2,298 s each on 16 vCPUs (AMD EPYC, Intel Xeon).", "rev-vdW-DF2 relaxation of a slab in our DFT code (84 atoms): 23 s on 16 vCPUs (AMD EPYC).", "rev-vdW-DF2 single point on a slab in our DFT code, with a search for lower electronic states, 3 runs (84 to 87 atoms): 35 to 392 s each on 16 vCPUs (AMD EPYC, Intel Xeon).", "r²SCAN+rVV10 single point on a slab in our DFT code, with a search for lower electronic states, 2 runs (84 to 87 atoms): 98 to 251 s each on 16 vCPUs (AMD EPYC, Intel Xeon).", "optB88-vdW single point on a slab in our DFT code, with a search for lower electronic states, 2 runs (84 to 87 atoms): 40 to 63 s each on 16 vCPUs (AMD EPYC, Intel Xeon).", "RPBE single point on a slab in our DFT code, with a search for lower electronic states, 2 runs (84 to 87 atoms): 34 to 101 s each on 16 vCPUs (AMD EPYC, Intel Xeon).", "searches for saddles and their ends with a learned potential, and not DFT (87 atoms): 42 s on one shared H100.", "rev-vdW-DF2 force constants of an adsorbate by finite differences in our DFT code (87 atoms): 716 s on 16 vCPUs (Intel Xeon)."]}